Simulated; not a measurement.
{"formula": "AuSb2", "space_group": "Pa-3", "property": "orbital make-up of the electronic states", "method": {"name": "r²SCAN, with Löwdin's projections of the states", "program": "our DFT code", "known_error": "In our tests on 61 crystals, our DFT code and VASP agreed within 0.05 eV on a centre and 1 point on a share nine times in ten, but another choice of orbitals often changes a share by 10 to 60% of itself, and typically moves a centre by 0.1 eV, or by 0.3 for an early metal's d and 0.7 for a metal's p."}, "notes": ["Our DFT code projects the states on free atoms' orbitals, made orthogonal by Löwdin's method, and our own script averages over energy, so counts and shares are approximate.", "A shell's centre is the mean energy of the middle 80% of its filled states, over all its element's atoms, and its marks are the means around their 10% and 90% points. Its count includes its share of the bonds, so a formally empty shell has one too.", "Energies are from the Fermi level, and states are counted down to −12 eV, or −17 for Sb 5s and Sb 5p. A shell may have gaps between its marks, so its centre is a mean and needn't be a level. Weight in a distant band can pull a mark far out, and the centre too.", "Densities of states are of both spins, and are converged to about 5%, except beside narrow peaks and in dips. Those at the Fermi level are averaged over about 0.1 eV, so beside a steep edge they take in its tail.", "The rest of the states lies in shells that aren't named, such as most elements' outer s, or in no orbital, as between the atoms. Most metals' empty p shells aren't projected on, so their neighbours' counts and shares take in part of that weight.", "These states are calculated without spin–orbit coupling, which would split Au 5d and Sb 5p."], "values": {"filled_shells": {"Au 5d": {"electrons_per_atom": 9.5, "centre_eV": -5.45, "lower_mark_eV": -6.5, "upper_mark_eV": -4.2}, "Sb 5s": {"electrons_per_atom": 1.8, "centre_eV": -9.37, "lower_mark_eV": -11.5, "upper_mark_eV": -3.4}, "Sb 5p": {"electrons_per_atom": 3.3, "centre_eV": -3.34, "lower_mark_eV": -7.1, "upper_mark_eV": -0.8}}, "states_at_the_fermi_level_per_eV_per_atom": 0.42, "mean_states_per_eV_per_atom_in_ranges_from_the_fermi_level": {"−1.5 to 0 eV": 0.45, "−0.3 to 0 eV": 0.44, "0 to 0.3 eV": 0.36, "0 to 1.5 eV": 0.44}, "shares_at_the_fermi_level_percent": {"Sb 5p": 70, "Au 5d": 13, "Sb 5s": 10, "the rest": 6}, "states_at_the_fermi_level_per_eV_per_atom_of_its_element": {"Au 5d": 0.16, "Sb 5s": 0.066, "Sb 5p": 0.45}}, "structure": {"cell": {"a": 6.734}, "sites": [["Au", "4a", 0, 0, 0], ["Sb", "8c", 0.3764, 0.3764, 0.3764]], "relaxed_in": "r²SCAN", "starting_structure": "a measured one from the Crystallography Open Database"}, "ground_state": {"method": "r²SCAN", "program": "our DFT code", "energy_above_hull_meV_per_atom": 0, "magnetic_order": "none"}, "notes_on_the_results": {"notes": ["Within 1.5 eV of the Fermi level the density of states, per eV and atom and averaged over about 0.1 eV, is highest (0.92) at −1.35 eV. It stays above half of that from −1.88 to −1.18 eV, which reaches beyond those 1.5 eV. Within 1.5 eV of the Fermi level it is lowest (0.25) at −0.70 eV."]}, "run_times": {"this_property": ["Our DFT code, r²SCAN single point with density of states (12 atoms, 6×6×6 k-mesh, 10×10×10 k-mesh for the density of states): 19 s on 16 vCPUs (AMD EPYC)."]}}